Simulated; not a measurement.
{"material": "amorphous Zr₀.₆Hf₀.₄O₂ on GaAs", "family": "amorphous insulators on silicon, germanium and other cubic channels", "design": {"channel": "GaAs", "host": "Zr", "guest": "Hf", "share": 0.4, "nitrogen": 0}, "what": "one periodic stack of amorphous Zr₀.₆Hf₀.₄O₂ and GaAs(001), with two interfaces", "formula": "Ga48Hf17Zr25As40O96", "method": "A stack is periodic, with two abrupt interfaces on GaAs(001), and has no native oxide, interlayer, hydrogen or fixed charge. Both of the channel's faces end in Ga. The insulator has just enough extra anions to take the electrons of the faces' cut bonds. The insulator was melted and quenched between the faces by the learned potential PET-MAD, with every mass set to 25 u, under restraints that keep the channel whole, its back bonds free of anions, the anions apart and the film unpolarised. Then r²SCAN relaxed it for up to about eight steps at one k-point, with the channel's inner planes held, and lined up the two sides by the potentials at their atoms. The insulator's edges are medians over 6 cells of the glass alone, which PET-MAD quenched and r²SCAN relaxed. They are from PBE0 with 1/ε∞ of exact exchange, in one snapshot of PET-MAD's zero-point and 300 K vibrations. The channel's edges are HSE06's at r²SCAN's lattice, with the valence edge raised as spin–orbit coupling raises r²SCAN's. The code is our DFT code, but for the channel's lattice and spin–orbit shift and the glass's ε∞, which are VASP's.", "check_against_measurements": {"summary": "This method failed its check, against internal photoemission from one group on 12 channels and photoemission from seven groups on silicon. Between channels, a change in the insulator's conduction edge over the channel's valence edge was 0.68 eV off (root mean square), where 0.5 was allowed and predicting no change gives 0.70. A change of insulator was 0.69 eV off for electrons, against 0.64, and 0.87 for holes, against 0.92. Without silica, both were about twice as far off as predicting no change. Against internal photoemission, the conduction edges of insulators other than silica lay 0.5 eV too low on silicon, on average, and 0.5 eV too high on germanium. Barriers for holes were 0.7 eV too high on average, and Al₂O₃'s and HfO₂'s on silicon 0.9 to 2.3 eV too high. Nine of the alloy channels weren't compared, SiGe among them. The channel's gap, which the barrier for electrons subtracts, is unchecked, as are the density, the permittivity and the bonds.", "properties": {}}, "caveats": ["The potential feels no long-range field, and it sets where the ions near the interface end up, and so the interface's dipole. Melting eight pairs again in r²SCAN moved their mean barriers by up to 0.7 eV, and the standard errors leave that out.", "A stack has a gap if r²SCAN gives it over 0.3 eV at its one k-point. The others are averaged in, and the mean is unsound if they are the majority.", "By our own rule, a cell is partly crystallised if its cations' strongest Bragg peak is over half a perfect crystal's. Glassy ones have 0.15 to 0.4 of it, and some lie between.", "The hybrid's gaps of these glasses can miss those of real films by about 2 eV either way. Silica's is 9.9 eV against a measured 8.9 (Afanas'ev and Stesmans, 2000)."], "this_stack": {"electron_barrier_ev": 1.699, "hole_barrier_ev": 2.704, "r2scan_gap_at_one_k_point_ev": 1.873}, "mean_of_all_stacks": {"electron_barrier_ev": 1.685, "hole_barrier_ev": 2.717, "percent_with_a_gap": 100.0}, "partly_crystallised": false, "strongest_bragg_peak_of_the_cations": 0.29, "mean_atom_of_the_channel_faces": {"bonds_to_insulator_anions": 2.0, "bonds_to_insulator_cations": 0.0, "bonds_along_the_face": 0.0, "share_with_under_four_bonds": 0.0}, "largest_force_left_ev_angstrom": 0.061, "quench_ps": 13.8, "structure_from_learned_potential": {"lattice_angstrom": [[11.336, 0.0, 0.0], [0.0, 11.336, 0.0], [0.0, 0.0, 30.533]], "sites_fractional": [["Ga", 0.0101, 0.9617, 0.4714], ["Ga", 0.267, 0.2873, 0.4673], ["Ga", 0.997, 0.4864, 0.4689], ["Ga", 0.2815, 0.7829, 0.4638], ["Ga", 0.4996, 0.0058, 0.4556], ["Ga", 0.7177, 0.2246, 0.4636], ["Ga", 0.486, 0.4818, 0.4627], ["Ga", 0.7748, 0.7621, 0.4675], ["As", 0.1209, 0.3734, 0.4177], ["As", 0.3713, 0.1405, 0.4171], ["As", 0.1329, 0.8728, 0.4158], ["As", 0.3798, 0.6297, 0.4191], ["As", 0.6221, 0.3694, 0.4164], ["As", 0.8845, 0.1192, 0.4271], ["As", 0.6314, 0.869, 0.4191], ["As", 0.8831, 0.6238, 0.4214], ["Ga", 0.9975, 0.2435, 0.3734], ["Ga", 0.251, 0.0073, 0.3715], ["Ga", 0.0006, 0.7488, 0.3715], ["Ga", 0.2486, 0.5029, 0.3727], ["Ga", 0.5005, 0.2508, 0.3692], ["Ga", 0.7568, 0.0023, 0.3747], ["Ga", 0.5039, 0.7495, 0.3714], ["Ga", 0.7519, 0.5016, 0.3732], ["As", 0.125, 0.125, 0.3249], ["As", 0.375, 0.375, 0.3249], ["As", 0.125, 0.625, 0.3249], ["As", 0.375, 0.875, 0.3249], ["As", 0.625, 0.125, 0.3249], ["As", 0.875, 0.375, 0.3249], ["As", 0.625, 0.625, 0.3249], ["As", 0.875, 0.875, 0.3249], ["Ga", 0.0, 0.0, 0.2785], ["Ga", 0.25, 0.25, 0.2785], ["Ga", 0.0, 0.5, 0.2785], ["Ga", 0.25, 0.75, 0.2785], ["Ga", 0.5, 0.0, 0.2785], ["Ga", 0.75, 0.25, 0.2785], ["Ga", 0.5, 0.5, 0.2785], ["Ga", 0.75, 0.75, 0.2785], ["As", 0.125, 0.375, 0.2321], ["As", 0.375, 0.125, 0.2321], ["As", 0.125, 0.875, 0.2321], ["As", 0.375, 0.625, 0.2321], ["As", 0.625, 0.375, 0.2321], ["As", 0.875, 0.125, 0.2321], ["As", 0.625, 0.875, 0.2321], ["As", 0.875, 0.625, 0.2321], ["Ga", 0.0, 0.25, 0.1856], ["Ga", 0.25, 0.0, 0.1856], ["Ga", 0.0, 0.75, 0.1856], ["Ga", 0.25, 0.5, 0.1856], ["Ga", 0.5, 0.25, 0.1856], ["Ga", 0.75, 0.0, 0.1856], ["Ga", 0.5, 0.75, 0.1856], ["Ga", 0.75, 0.5, 0.1856], ["As", 0.125, 0.125, 0.1392], ["As", 0.375, 0.375, 0.1392], ["As", 0.125, 0.625, 0.1392], ["As", 0.375, 0.875, 0.1392], ["As", 0.625, 0.125, 0.1392], ["As", 0.875, 0.375, 0.1392], ["As", 0.625, 0.625, 0.1392], ["As", 0.875, 0.875, 0.1392], ["Ga", 0.0007, 0.9994, 0.0914], ["Ga", 0.2451, 0.2572, 0.0957], ["Ga", 0.0007, 0.4997, 0.0928], ["Ga", 0.2482, 0.752, 0.0917], ["Ga", 0.4947, 0.0061, 0.0937], ["Ga", 0.7476, 0.2518, 0.0924], ["Ga", 0.4983, 0.5017, 0.0912], ["Ga", 0.7497, 0.7508, 0.0921], ["As", 0.1327, 0.384, 0.047], ["As", 0.3662, 0.1359, 0.0506], ["As", 0.1316, 0.8798, 0.0429], ["As", 0.3672, 0.6263, 0.0442], ["As", 0.6215, 0.3721, 0.0439], ["As", 0.8766, 0.1319, 0.0461], ["As", 0.6189, 0.8822, 0.048], ["As", 0.8806, 0.6241, 0.0449], ["Ga", 0.0276, 0.2398, 0.0052], ["Ga", 0.2445, 0.0273, 0.9995], ["Ga", 0.9906, 0.7671, 0.9999], ["Ga", 0.2549, 0.4969, 0.9933], ["Ga", 0.4598, 0.2761, 0.0025], ["Ga", 0.7598, 0.9918, 0.0048], ["Ga", 0.5099, 0.742, 0.0039], ["Ga", 0.737, 0.5137, 0.0021], ["Zr", 0.1409, 0.2577, 0.5742], ["Zr", 0.8347, 0.3801, 0.5604], ["O", 0.7247, 0.0023, 0.9452], ["Zr", 0.8647, 0.8841, 0.9222], ["Zr", 0.3026, 0.0282, 0.5349], ["O", 0.9625, 0.0295, 0.9034], ["O", 0.7265, 0.7315, 0.5263], ["O", 0.8248, 0.9116, 0.8562], ["O", 0.5424, 0.2697, 0.8736], ["Zr", 0.1296, 0.3781, 0.7357], ["O", 0.568, 0.682, 0.8581], ["O", 0.3631, 0.9798, 0.9645], ["O", 0.3623, 0.3858, 0.9717], ["O", 0.5234, 0.0023, 0.8838], ["O", 0.5238, 0.1735, 0.7899], ["Zr", 0.5965, 0.6214, 0.5561], ["Zr", 0.0066, 0.0405, 0.7492], ["O", 0.8612, 0.8074, 0.7092], ["Zr", 0.3898, 0.1492, 0.7392], ["Zr", 0.4815, 0.0035, 0.8175], ["Zr", 0.9118, 0.1497, 0.6204], ["O", 0.5101, 0.5807, 0.6178], ["O", 0.6885, 0.006, 0.6907], ["O", 0.1135, 0.4858, 0.51], ["O", 0.1215, 0.8027, 0.8473], ["O", 0.1798, 0.5607, 0.9474], ["O", 0.0528, 0.3927, 0.7979], ["O", 0.587, 0.4568, 0.8033], ["O", 0.9752, 0.451, 0.7022], ["O", 0.301, 0.8697, 0.5691], ["Hf", 0.1332, 0.8055, 0.5602], ["O", 0.0013, 0.6662, 0.6648], ["O", 0.4636, 0.6281, 0.7736], ["O", 0.1138, 0.9535, 0.521], ["O", 0.9998, 0.7577, 0.9374], ["O", 0.8727, 0.8791, 0.9904], ["O", 0.1992, 0.6455, 0.5939], ["Zr", 0.0947, 0.1788, 0.9095], ["Zr", 0.646, 0.2864, 0.8173], ["O", 0.3544, 0.4139, 0.4931], ["Zr", 0.6284, 0.1312, 0.5517], ["O", 0.5897, 0.5336, 0.5027], ["O", 0.1328, 0.1336, 0.9754], ["O", 0.5557, 0.7896, 0.5887], ["Hf", 0.1951, 0.9752, 0.8313], ["O", 0.4631, 0.9706, 0.7495], ["O", 0.5748, 0.8135, 0.7001], ["O", 0.7241, 0.1483, 0.8559], ["Zr", 0.9498, 0.8432, 0.6486], ["O", 0.7716, 0.8296, 0.6234], ["O", 0.5927, 0.0652, 0.6168], ["Zr", 0.632, 0.4963, 0.6522], ["O", 0.1994, 0.7084, 0.5094], ["O", 0.7792, 0.2539, 0.7754], ["O", 0.8387, 0.6524, 0.8388], ["O", 0.2395, 0.1061, 0.5923], ["Zr", 0.3895, 0.8596, 0.7074], ["O", 0.2286, 0.5142, 0.7708], ["O", 0.7268, 0.5964, 0.6908], ["Hf", 0.1382, 0.6808, 0.9031], ["O", 0.4829, 0.2118, 0.9475], ["O", 0.6187, 0.623, 0.989], ["O", 0.0816, 0.1942, 0.6366], ["Hf", 0.6571, 0.1708, 0.6657], ["Zr", 0.9057, 0.5046, 0.8205], ["Hf", 0.8943, 0.6244, 0.7176], ["O", 0.0019, 0.6401, 0.7701], ["O", 0.2676, 0.2743, 0.7364], ["O", 0.1316, 0.8713, 0.6275], ["Hf", 0.6206, 0.6256, 0.9222], ["O", 0.9245, 0.9862, 0.6018], ["Hf", 0.886, 0.0789, 0.8443], ["O", 0.2666, 0.6133, 0.8475], ["O", 0.9646, 0.2366, 0.5632], ["O", 0.018, 0.9941, 0.6834], ["O", 0.0478, 0.0818, 0.8144], ["O", 0.7373, 0.2468, 0.9427], ["O", 0.2567, 0.7884, 0.9231], ["O", 0.8933, 0.862, 0.4935], ["Hf", 0.8538, 0.3177, 0.7229], ["O", 0.7381, 0.7549, 0.9091], ["O", 0.8771, 0.4429, 0.5049], ["O", 0.2826, 0.0231, 0.7], ["Hf", 0.4045, 0.344, 0.9049], ["Zr", 0.7167, 0.7744, 0.8386], ["Hf", 0.8466, 0.3476, 0.915], ["Zr", 0.1488, 0.7235, 0.7895], ["O", 0.2061, 0.0559, 0.8884], ["O", 0.2149, 0.315, 0.8912], ["O", 0.1165, 0.8983, 0.77], ["O", 0.4201, 0.8965, 0.6441], ["O", 0.719, 0.2713, 0.5225], ["O", 0.8091, 0.4922, 0.7596], ["Zr", 0.186, 0.4416, 0.8394], ["Zr", 0.6221, 0.1355, 0.9139], ["O", 0.3706, 0.9175, 0.4828], ["O", 0.0142, 0.2258, 0.7352], ["O", 0.9686, 0.7667, 0.5808], ["O", 0.9708, 0.442, 0.6047], ["O", 0.2819, 0.7427, 0.7453], ["O", 0.3532, 0.6935, 0.6712], ["Zr", 0.258, 0.5366, 0.5376], ["O", 0.4537, 0.101, 0.5424], ["O", 0.6986, 0.3495, 0.6842], ["O", 0.2151, 0.4132, 0.5884], ["O", 0.7315, 0.9986, 0.5466], ["Hf", 0.606, 0.897, 0.6396], ["Hf", 0.3949, 0.8848, 0.9137], ["Zr", 0.096, 0.5294, 0.6336], ["O", 0.7462, 0.2272, 0.6042], ["O", 0.6092, 0.108, 0.481], ["Hf", 0.8231, 0.8573, 0.5582], ["O", 0.7908, 0.4022, 0.8538], ["O", 0.8402, 0.1777, 0.6811], ["O", 0.5014, 0.7618, 0.9426], ["Hf", 0.7128, 0.8881, 0.7401], ["O", 0.6341, 0.9099, 0.8012], ["O", 0.9513, 0.2373, 0.8736], ["Hf", 0.4437, 0.5628, 0.8354], ["Zr", 0.1755, 0.0321, 0.6485], ["O", 0.7594, 0.4994, 0.9408], ["O", 0.0489, 0.5389, 0.8647], ["O", 0.5026, 0.1969, 0.6934], ["Hf", 0.3427, 0.5776, 0.7208], ["O", 0.3123, 0.0767, 0.7992], ["O", 0.5077, 0.5069, 0.7053], ["O", 0.49, 0.5039, 0.9019], ["O", 0.2157, 0.1996, 0.5157], ["O", 0.99, 0.3073, 0.9521], ["Hf", 0.6264, 0.566, 0.7526], ["O", 0.3656, 0.4032, 0.8405], ["O", 0.3575, 0.8881, 0.8442], ["O", 0.4099, 0.6374, 0.5472], ["Zr", 0.3878, 0.7361, 0.6067], ["O", 0.8501, 0.001, 0.7712], ["O", 0.7125, 0.7166, 0.7695], ["O", 0.7123, 0.4974, 0.5897], ["O", 0.2085, 0.4865, 0.6852]]}, "structure_after_r2scan": {"lattice_angstrom": [[11.336, 0.0, 0.0], [0.0, 11.336, 0.0], [0.0, 0.0, 30.533]], "sites_fractional": [["Ga", 0.0075, 0.9565, 0.471], ["Ga", 0.2621, 0.2778, 0.4666], ["Ga", 0.9946, 0.4808, 0.4673], ["Ga", 0.2813, 0.777, 0.4627], ["Ga", 0.4971, 0.0009, 0.4557], ["Ga", 0.7174, 0.2176, 0.4624], ["Ga", 0.4835, 0.472, 0.4614], ["Ga", 0.7721, 0.7577, 0.4657], ["As", 0.1197, 0.3692, 0.4168], ["As", 0.3701, 0.1364, 0.4168], ["As", 0.132, 0.8695, 0.4153], ["As", 0.3811, 0.6252, 0.4187], ["As", 0.6224, 0.3642, 0.4156], ["As", 0.8842, 0.1146, 0.4263], ["As", 0.6295, 0.8659, 0.4186], ["As", 0.882, 0.6206, 0.4205], ["Ga", 0.9954, 0.2413, 0.3728], ["Ga", 0.2495, 0.0048, 0.3713], ["Ga", 0.9996, 0.7473, 0.3712], ["Ga", 0.2477, 0.5011, 0.3727], ["Ga", 0.4984, 0.2485, 0.3689], ["Ga", 0.7548, 0.9999, 0.3743], ["Ga", 0.5024, 0.7476, 0.371], ["Ga", 0.75, 0.4993, 0.3729], ["As", 0.125, 0.125, 0.3249], ["As", 0.375, 0.375, 0.3249], ["As", 0.125, 0.625, 0.3249], ["As", 0.375, 0.875, 0.3249], ["As", 0.625, 0.125, 0.3249], ["As", 0.875, 0.375, 0.3249], ["As", 0.625, 0.625, 0.3249], ["As", 0.875, 0.875, 0.3249], ["Ga", 0.0, 0.0, 0.2785], ["Ga", 0.25, 0.25, 0.2785], ["Ga", 0.0, 0.5, 0.2785], ["Ga", 0.25, 0.75, 0.2785], ["Ga", 0.5, 0.0, 0.2785], ["Ga", 0.75, 0.25, 0.2785], ["Ga", 0.5, 0.5, 0.2785], ["Ga", 0.75, 0.75, 0.2785], ["As", 0.125, 0.375, 0.2321], ["As", 0.375, 0.125, 0.2321], ["As", 0.125, 0.875, 0.2321], ["As", 0.375, 0.625, 0.2321], ["As", 0.625, 0.375, 0.2321], ["As", 0.875, 0.125, 0.2321], ["As", 0.625, 0.875, 0.2321], ["As", 0.875, 0.625, 0.2321], ["Ga", 0.0, 0.25, 0.1856], ["Ga", 0.25, 0.0, 0.1856], ["Ga", 0.0, 0.75, 0.1856], ["Ga", 0.25, 0.5, 0.1856], ["Ga", 0.5, 0.25, 0.1856], ["Ga", 0.75, 0.0, 0.1856], ["Ga", 0.5, 0.75, 0.1856], ["Ga", 0.75, 0.5, 0.1856], ["As", 0.125, 0.125, 0.1392], ["As", 0.375, 0.375, 0.1392], ["As", 0.125, 0.625, 0.1392], ["As", 0.375, 0.875, 0.1392], ["As", 0.625, 0.125, 0.1392], ["As", 0.875, 0.375, 0.1392], ["As", 0.625, 0.625, 0.1392], ["As", 0.875, 0.875, 0.1392], ["Ga", 0.9995, 0.9995, 0.0916], ["Ga", 0.2456, 0.2563, 0.0952], ["Ga", 0.0004, 0.5001, 0.0928], ["Ga", 0.2487, 0.7515, 0.0916], ["Ga", 0.4953, 0.005, 0.0937], ["Ga", 0.7474, 0.2517, 0.0924], ["Ga", 0.4973, 0.5022, 0.091], ["Ga", 0.7497, 0.7504, 0.0919], ["As", 0.1313, 0.3829, 0.0467], ["As", 0.3668, 0.1332, 0.05], ["As", 0.1296, 0.8792, 0.0434], ["As", 0.3656, 0.6248, 0.0432], ["As", 0.6194, 0.3705, 0.0439], ["As", 0.8748, 0.1303, 0.0457], ["As", 0.6176, 0.88, 0.0474], ["As", 0.8789, 0.6226, 0.0445], ["Ga", 0.0253, 0.2388, 0.0049], ["Ga", 0.2414, 0.0256, 0.9996], ["Ga", 0.989, 0.7661, 0.0], ["Ga", 0.2527, 0.4935, 0.9923], ["Ga", 0.4593, 0.2742, 0.0019], ["Ga", 0.7588, 0.989, 0.0042], ["Ga", 0.5097, 0.7394, 0.0028], ["Ga", 0.7346, 0.5117, 0.0019], ["Zr", 0.134, 0.2509, 0.5739], ["Zr", 0.8347, 0.3672, 0.558], ["O", 0.7209, 0.9954, 0.9445], ["Zr", 0.861, 0.8788, 0.9216], ["Zr", 0.2988, 0.0203, 0.5345], ["O", 0.9598, 0.0247, 0.9033], ["O", 0.7239, 0.7179, 0.5235], ["O", 0.8226, 0.9067, 0.8555], ["O", 0.5396, 0.2635, 0.8731], ["Zr", 0.1273, 0.3598, 0.7323], ["O", 0.5702, 0.6743, 0.8561], ["O", 0.3532, 0.97, 0.9633], ["O", 0.3622, 0.3836, 0.9713], ["O", 0.5199, 0.9952, 0.8827], ["O", 0.5203, 0.1598, 0.7887], ["Zr", 0.5962, 0.6061, 0.5546], ["Zr", 0.003, 0.0292, 0.7475], ["O", 0.8609, 0.791, 0.707], ["Zr", 0.3814, 0.1277, 0.7367], ["Zr", 0.4807, 0.9914, 0.8159], ["Zr", 0.9064, 0.1363, 0.6186], ["O", 0.5093, 0.5637, 0.6151], ["O", 0.6862, 0.9907, 0.6886], ["O", 0.1098, 0.4797, 0.5088], ["O", 0.1162, 0.7972, 0.847], ["O", 0.1751, 0.5533, 0.9461], ["O", 0.052, 0.3818, 0.7954], ["O", 0.5862, 0.4473, 0.8018], ["O", 0.9721, 0.4344, 0.7004], ["O", 0.2992, 0.8601, 0.5678], ["Hf", 0.132, 0.7952, 0.5584], ["O", 0.9985, 0.6501, 0.6612], ["O", 0.4639, 0.6176, 0.7706], ["O", 0.1119, 0.9442, 0.52], ["O", 0.9996, 0.7543, 0.9375], ["O", 0.8718, 0.8771, 0.9898], ["O", 0.1989, 0.6358, 0.5916], ["Zr", 0.0937, 0.1755, 0.9095], ["Zr", 0.6389, 0.2741, 0.8157], ["O", 0.3503, 0.4054, 0.4907], ["Zr", 0.626, 0.12, 0.5506], ["O", 0.5872, 0.5112, 0.5031], ["O", 0.1312, 0.1331, 0.9754], ["O", 0.5553, 0.7738, 0.5872], ["Hf", 0.1921, 0.969, 0.8309], ["O", 0.4549, 0.9525, 0.7492], ["O", 0.574, 0.7988, 0.6986], ["O", 0.7207, 0.1413, 0.8548], ["Zr", 0.9472, 0.8286, 0.6464], ["O", 0.7698, 0.8135, 0.6217], ["O", 0.5878, 0.0515, 0.6157], ["Zr", 0.6319, 0.4817, 0.6503], ["O", 0.1987, 0.6995, 0.5072], ["O", 0.7726, 0.244, 0.7741], ["O", 0.8464, 0.6478, 0.8353], ["O", 0.2338, 0.0976, 0.5915], ["Zr", 0.3885, 0.8386, 0.706], ["O", 0.2438, 0.4728, 0.7671], ["O", 0.7273, 0.5811, 0.689], ["Hf", 0.131, 0.673, 0.9019], ["O", 0.4811, 0.2065, 0.9474], ["O", 0.6175, 0.6206, 0.9882], ["O", 0.0749, 0.1826, 0.6352], ["Hf", 0.6529, 0.1552, 0.6645], ["Zr", 0.9072, 0.4945, 0.8187], ["Hf", 0.8959, 0.6099, 0.7153], ["O", 0.0084, 0.6269, 0.7666], ["O", 0.2511, 0.2403, 0.7265], ["O", 0.1277, 0.8606, 0.6252], ["Hf", 0.6184, 0.6203, 0.9212], ["O", 0.9179, 0.9727, 0.6003], ["Hf", 0.8844, 0.0741, 0.845], ["O", 0.2651, 0.6061, 0.839], ["O", 0.9595, 0.2199, 0.5607], ["O", 0.0151, 0.9797, 0.682], ["O", 0.042, 0.0704, 0.8132], ["O", 0.7351, 0.2399, 0.9411], ["O", 0.2608, 0.7705, 0.919], ["O", 0.8892, 0.8575, 0.4919], ["Hf", 0.8493, 0.3046, 0.7214], ["O", 0.7405, 0.7454, 0.9073], ["O", 0.8753, 0.432, 0.5028], ["O", 0.2817, 0.0003, 0.6973], ["Hf", 0.4031, 0.3403, 0.9045], ["Zr", 0.7203, 0.7653, 0.837], ["Hf", 0.8434, 0.3434, 0.9146], ["Zr", 0.1464, 0.7193, 0.7887], ["O", 0.2014, 0.0498, 0.8878], ["O", 0.2146, 0.3085, 0.8899], ["O", 0.1198, 0.8905, 0.7689], ["O", 0.4205, 0.8786, 0.6428], ["O", 0.7211, 0.2586, 0.5214], ["O", 0.8099, 0.4812, 0.7584], ["Zr", 0.1883, 0.4318, 0.8355], ["Zr", 0.6179, 0.1291, 0.9129], ["O", 0.3681, 0.9126, 0.4817], ["O", 0.0052, 0.2114, 0.7346], ["O", 0.9668, 0.7555, 0.578], ["O", 0.9798, 0.4201, 0.6012], ["O", 0.2765, 0.7204, 0.743], ["O", 0.3531, 0.6754, 0.6688], ["Zr", 0.2574, 0.5265, 0.5347], ["O", 0.4503, 0.0936, 0.5409], ["O", 0.695, 0.3349, 0.6827], ["O", 0.218, 0.404, 0.5858], ["O", 0.721, 0.9813, 0.5459], ["Hf", 0.6037, 0.8828, 0.6379], ["Hf", 0.3915, 0.8781, 0.9125], ["Zr", 0.099, 0.5172, 0.6306], ["O", 0.7407, 0.214, 0.6028], ["O", 0.6086, 0.1016, 0.48], ["Hf", 0.8186, 0.8434, 0.5567], ["O", 0.792, 0.3977, 0.8531], ["O", 0.8361, 0.1639, 0.6794], ["O", 0.503, 0.7595, 0.9413], ["Hf", 0.7132, 0.8737, 0.7382], ["O", 0.6335, 0.8982, 0.7991], ["O", 0.9506, 0.2319, 0.8732], ["Hf", 0.445, 0.5561, 0.833], ["Zr", 0.1712, 0.0201, 0.6472], ["O", 0.7567, 0.494, 0.9406], ["O", 0.053, 0.5314, 0.8616], ["O", 0.5004, 0.1796, 0.6936], ["Hf", 0.3425, 0.5579, 0.7186], ["O", 0.3095, 0.07, 0.7986], ["O", 0.508, 0.4924, 0.7033], ["O", 0.4884, 0.5002, 0.9011], ["O", 0.2105, 0.192, 0.5152], ["O", 0.9865, 0.305, 0.9517], ["Hf", 0.6264, 0.5546, 0.7504], ["O", 0.3678, 0.3976, 0.8404], ["O", 0.3533, 0.8808, 0.843], ["O", 0.4098, 0.6269, 0.5447], ["Zr", 0.3868, 0.7223, 0.6046], ["O", 0.8472, 0.9852, 0.7675], ["O", 0.7117, 0.7043, 0.7679], ["O", 0.7151, 0.4848, 0.5885], ["O", 0.2055, 0.4717, 0.6825]]}, "definitions": "The barrier for holes is the channel's valence edge less the insulator's, and that for electrons is the insulator's conduction edge less the channel's. By our own rule, the glass's valence edge passes over one filled level for every 20 anions, which in oxides usually puts it 0.2 to 0.7 eV under the highest, and with nitrogen can put it further. Its conduction edge passes over up to as many empty levels that are spread over fewer than ten atoms.", "run_times": ["r²SCAN and HSE06 on the channel's crystal in our DFT code (8 atoms): 46 s on 16 vCPUs (Intel Xeon).", "melt, quench and vibrations of the glass with PET-MAD, 6 runs (99 atoms): 1,718 to 1,877 s each on 4 vCPUs (AMD EPYC).", "r²SCAN relaxation of the glass in our DFT code, 6 runs (99 atoms): 141 to 843 s each on 16 vCPUs (AMD EPYC, Intel Xeon).", "levels of the glass in our DFT code, once with HSE06 and twice with dielectric-dependent PBE0, 6 runs (99 atoms): 269 to 452 s each on 16 vCPUs (AMD EPYC).", "melt and quench of the insulator on the channel with PET-MAD, 10 runs (226 atoms): 507 to 1,978 s each on 16 vCPUs (AMD EPYC, Intel Xeon).", "r²SCAN relaxation of the stack in our DFT code, 10 runs (226 atoms): 268 to 491 s each on 16 vCPUs (AMD EPYC, Intel Xeon)."]}